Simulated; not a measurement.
{"material": "amorphous Si₈₈Al₁₂ oxide", "nominal_atomic_percent": {"Al": 4.08, "O": 65.99, "Si": 29.93}, "how_its_cells_were_made": "The learned potential PET-MAD-S 1.6 cooled 6 melts of about 100 atoms (starting temperature 4200 to 4500 K) at 92 to 99 K/ps, with its pressure corrected to DFT's, to 45% of their starting temperature, and then to 300 K in a few ps. VASP, in r²SCAN+rVV10 without spin, then relaxed each glass's atoms and volume at 0 K. Springs kept the hot anions from pairing. So fast a quench leaves more disorder than a real glass has, and the composition may really crystallise or unmix.", "cell": "Number 1 of 6. One cell's values scatter about the glass's.", "atoms_in_the_cell": {"Al": 4, "O": 66, "Si": 30}, "structure": {"method": "A learned potential's quench, last relaxed in r²SCAN+rVV10 by our DFT code.", "cubic_cell_side_angstrom": 11.45, "positions_angstrom": {"Al": [[5.04, 8.67, 9.79], [4.17, 10.34, 0.29], [6.98, 10.67, 9.87], [4.89, 2.06, 0.01]], "O": [[0.01, 1.7, 2.1], [10.6, 8.11, 7.07], [3.21, 5.84, 0.84], [3.37, 9.64, 10.28], [2.71, 6.4, 6.86], [10.16, 3.96, 1.9], [4.88, 10.79, 5.55], [6.56, 1.37, 2.59], [10.88, 0.79, 10.51], [5.81, 5.55, 1.05], [6.16, 7.99, 1.97], [9.08, 1.78, 3.21], [3.32, 8.85, 6.34], [4.3, 2.3, 9.83], [4.63, 4.86, 10.23], [3.8, 9.3, 1.61], [0.59, 4.98, 6.42], [4.13, 0.97, 3.58], [0.35, 3.6, 8.69], [4.39, 7.78, 8.46], [8.61, 11.06, 10.91], [4.34, 4.02, 7.73], [10.86, 6.17, 2.96], [4.6, 8.54, 4.08], [5.7, 10.14, 10.9], [1.74, 6.06, 4.36], [11.44, 1.24, 5.15], [6.78, 0.57, 8.85], [2.95, 4.12, 5.55], [8.29, 10.86, 2.08], [1.55, 0.14, 0.67], [6.65, 9.15, 8.92], [10.72, 10.71, 1.34], [5.96, 8.48, 6.31], [8.12, 7.47, 7.48], [9.22, 1.87, 0.7], [7.85, 10.1, 6.95], [6.51, 3.36, 8.92], [0.54, 10.18, 5.9], [1.65, 7.72, 11.08], [1.72, 1.32, 9.73], [7.7, 11.43, 4.56], [9.27, 8.76, 0.52], [9.27, 0.69, 6.48], [1.85, 8.3, 8.51], [10.2, 3.18, 6.65], [0.09, 8.07, 4.53], [9.69, 6.17, 0.52], [2.45, 0.35, 5.44], [0.86, 10.13, 10.07], [2.32, 2.41, 7.44], [10.04, 5.6, 7.92], [5.73, 10.46, 2.74], [9.65, 7.56, 9.62], [4.97, 7.58, 11.1], [1.01, 11.05, 3.35], [6.6, 1.83, 11.11], [8.73, 2.04, 9.58], [4.35, 3.38, 0.97], [7.47, 7.16, 11.16], [0.04, 1.18, 7.76], [4.45, 1.95, 6.01], [4.48, 0.56, 0.99], [1.53, 7.48, 2.23], [9.61, 9.74, 5.14], [0.68, 5.48, 0.77]], "Si": [[0.92, 0.21, 10.59], [9.37, 1.17, 10.74], [10.71, 5.43, 1.53], [0.99, 11.42, 4.95], [2.01, 5.41, 5.8], [7.92, 0.64, 3.1], [7.12, 8.74, 7.38], [4.69, 9.18, 5.56], [5.2, 0.5, 2.5], [9.64, 7.17, 8.02], [3.54, 3.12, 6.67], [4.0, 0.65, 5.17], [7.07, 1.99, 9.56], [8.61, 10.86, 5.76], [9.22, 10.3, 0.92], [3.09, 7.8, 7.56], [10.0, 2.38, 2.02], [1.83, 6.65, 0.85], [5.04, 8.99, 2.59], [10.93, 8.97, 5.71], [10.58, 1.61, 6.49], [1.13, 2.16, 8.46], [11.0, 4.36, 7.46], [1.92, 8.89, 10.0], [0.7, 6.97, 3.53], [9.05, 7.38, 11.14], [4.91, 3.66, 9.19], [4.46, 4.88, 0.42], [6.12, 7.08, 0.61], [0.49, 0.16, 1.93]]}}, "density": {"method": "The volume that VASP's r²SCAN+rVV10 gave after the learned potential's quench.", "known_error": "It was 4% from the measured density (root mean square) in 45 oxide glasses and dense films.", "caution": "Some of these results are doubtful; see the notes after them.", "g_per_cm3": 2.22, "notes_on_the_results": {"caution": ["In this cell, 8% of the volume lies over 2.2 Å from any atom, where another cell of this glass has 2%. Such holes can put the density, the conductivity and the dielectric constants far under a dense film's."]}}, "thermal_conductivity": {"method": "Calculated by the harmonic theory of Allen and Feldman, in r²SCAN+rVV10 without spin, by our plane-wave PAW DFT code. That relaxed the cell's atoms again at its volume, to 0.003 eV/Å, and found its force constants by perturbation theory, at 500 eV and Γ. They were interpolated to 4×4×4 wavevectors, with the long-ranged forces of the Born charges. A mode's diffusivity sums its couplings to the others by the heat flux, and we gave that sum's delta function a Gaussian's standard deviation of 1.5 meV, which is four spacings of the lower half of the modes. The modes have Bose–Einstein statistics, and the structure is frozen at every temperature. Anharmonicity, the long free paths of sound waves, any electrons' heat and a film's interfaces are left out.", "known_error": "It usually reads low, and it failed its check on films. For about 55 bulk oxide glasses at room temperature, it gave a median 0.8 of the measured value, and 0.65 to 1.1 for eight in ten. About a quarter of those were measured as diffusivities, which we multiplied by our own heat capacities. For 19 oxide and nitride films the median was 0.8 too, but that range was 0.5 to 1.6, and it predicted the changes between one laboratory's films no better than assuming none. In–Zn and In–Ga–Zn oxides read 0.45 to 0.75, and no oxide of Hf or Zr could be checked. Other temperatures are nearly unchecked, and the cold values can be much lower still, as Si₃N₄'s was at 100 K.", "at_300_k_w_per_m_k": 0.891, "along_x_y_and_z_at_300_k_w_per_m_k": [0.772, 1.02, 0.881], "by_temperature_w_per_m_k": {"100 K": 0.439, "150 K": 0.612, "200 K": 0.734, "250 K": 0.823, "300 K": 0.891, "400 K": 0.985, "500 K": 1.04, "600 K": 1.08}}, "dielectric_response": {"method": "Perturbation theory in r²SCAN+rVV10 by our DFT code, on a shifted 2×2×2 mesh, with the ions' part from the harmonic modes at Γ. One soft mode can dominate that part in a cell.", "known_error": "These weren't themselves checked against measurements. In 356 oxide cells both constants were a median 2% above those of a method in VASP, whose static constant erred by about 25% against measured oxides. That one was 1.6 to 1.8 times too high for five of nine films with much La or Zr, and only 0.4 to 0.6 of the four highest measured constants, those of Nb₂O₅, SrTa₂O₆, LaLuO₃ and a bismuth borate.", "electronic_dielectric_constant": 2.15, "static_dielectric_constant": 3.95, "mean_born_charges_e": {"Al": 2.56, "O": -1.6, "Si": 3.18}}, "run_times": ["r²SCAN+rVV10 relaxation, perturbation theory with a field and Allen–Feldman sums in our DFT code (100 atoms): 420 s on 16 vCPUs (AMD EPYC)."]}